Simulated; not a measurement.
{"formula": "Ca2(Se2O5)(SeO3)", "space_group": "P-1", "property": "Seebeck coefficient against doping and temperature", "of": {"carriers": "holes"}, "method": {"name": "Boltzmann equation at a constant relaxation time, on r²SCAN's bands with spin–orbit coupling", "program": "The DFT code and BoltzTraP2 26.3.1", "known_error": "In our only tests with gaps over 1 eV in r²SCAN, on three oxides and TiCoSb, whose gaps reach 2.2 eV, it fell short of all 14 measured coefficients, typically by a third. Our checks add no k-points between the lines that a note describes, so a value can occasionally be off by several times what they show, above all where many bands cross near an edge, as in a supercell."}, "notes": ["Each mass is that of one parabolic band with as many holes and the same conductivity or Seebeck coefficient.", "The values without an axis are for grains of all orientations side by side. In so low a symmetry the axes are the conductivity's principal ones, which are found anew at each doping and temperature.", "While one sign of carrier conducts, the coefficient depends on how the relaxation time changes with energy, and not on its length. The second set of values has scattering in proportion to the density of states, which in doped crystals missed measurements by more, nearly always falling short, and sometimes had the wrong sign.", "Doping only moves the Fermi level in the static crystal's bands, which is crude at 10²¹ per cm³. Phonon drag and polarons are left out, and whether the crystal can be so doped or so heated isn't calculated.", "The remaining notes are on the crystal's structure and ground state.", "The gap in r²SCAN is typically 20 to 30% too narrow, by our tests."], "caution": "Some of these results are doubtful; see the notes after them.", "values": {"net_doping_per_cm3": [1e+18, 1e+19, 1e+20, 1e+21], "seebeck_coefficient_microvolt_per_K": {"300 K": [733, 534, 336, 138], "600 K": [784, 585, 387, 188], "900 K": [810, 611, 413, 213]}, "seebeck_coefficient_with_scattering_by_density_of_states_microvolt_per_K": {"300 K": [718, 520, 322, 136], "600 K": [793, 594, 396, 202], "900 K": [824, 625, 427, 229]}, "seebeck_coefficient_by_axis_microvolt_per_K": {"best conducting": {"300 K": [741, 542, 344, 148], "600 K": [794, 596, 397, 199], "900 K": [817, 619, 420, 220]}, "second": {"300 K": [719, 520, 322, 118], "600 K": [760, 562, 363, 162], "900 K": [787, 589, 390, 190]}, "third": {"300 K": [739, 541, 343, 145], "600 K": [792, 593, 395, 196], "900 K": [823, 624, 426, 227]}}, "conductivity_over_relaxation_time_1e18_per_ohm_m_s": {"300 K": [0.004, 0.039, 0.39, 3.4], "600 K": [0.0028, 0.028, 0.28, 2.5], "900 K": [0.0023, 0.023, 0.23, 2.1]}, "conductivity_over_relaxation_time_by_axis_1e18_per_ohm_m_s": {"best conducting": {"300 K": [0.0068, 0.068, 0.68, 6.1], "600 K": [0.0053, 0.052, 0.52, 4.9], "900 K": [0.0045, 0.045, 0.44, 4.2]}, "second": {"300 K": [0.0042, 0.041, 0.41, 3.4], "600 K": [0.0025, 0.025, 0.25, 2.2], "900 K": [0.0018, 0.018, 0.18, 1.6]}, "third": {"300 K": [0.00087, 0.0087, 0.086, 0.77], "600 K": [0.00065, 0.0065, 0.065, 0.6], "900 K": [0.00056, 0.0056, 0.056, 0.53]}}, "fermi_level_below_the_valence_band_top_eV": {"300 K": [-0.17, -0.11, -0.05, 0.02], "600 K": [-0.39, -0.27, -0.15, -0.02], "900 K": [-0.61, -0.43, -0.25, -0.06]}, "conductivity_mass_in_electron_masses": {"300 K": [7.1, 7.1, 7.2, 8.3], "600 K": [10, 10, 10, 11], "900 K": [12, 12, 12, 13]}, "seebeck_mass_in_electron_masses": {"300 K": [6.4, 6.4, 6.3, 5.4], "600 K": [4.7, 4.7, 4.7, 4.3], "900 K": [3.9, 3.9, 3.8, 3.6]}, "highest_power_factor_over_relaxation_time_1e10_W_per_m_K2_s": {"300 K": 7.2, "600 K": 9.0, "900 K": 9.7}, "doping_at_that_power_factor_per_cm3": {"300 K": 6e+20, "600 K": 1e+21, "900 K": 1e+21}, "seebeck_coefficient_at_that_power_factor_microvolt_per_K": {"300 K": 187, "600 K": 191, "900 K": 213}, "gap_of_these_bands_eV": 3.94}, "structure": {"cell": {"a": 5.521, "b": 8.255, "c": 8.725, "alpha": 92.8, "beta": 95.91, "gamma": 97.33}, "sites": [["Ca", "2i", 0.2079, 0.3392, 0.0381], ["Ca", "2i", 0.258, 0.5442, 0.6525], ["Se", "2i", 0.225, 0.1774, 0.4207], ["Se", "2i", 0.2734, 0.9435, 0.8177], ["Se", "2i", 0.3242, 0.6899, 0.2396], ["O", "2i", 0.0054, 0.0222, 0.3112], ["O", "2i", 0.0484, 0.3147, 0.4782], ["O", "2i", 0.0484, 0.5733, 0.1788], ["O", "2i", 0.1819, 0.7547, 0.8702], ["O", "2i", 0.2486, 0.0731, 0.9628], ["O", "2i", 0.3674, 0.2668, 0.2798], ["O", "2i", 0.4114, 0.6267, 0.4159], ["O", "2i", 0.4903, 0.4178, 0.86]], "relaxed_in": "r²SCAN", "starting_structure": "a calculated one from the Materials Project"}, "ground_state": {"method": "r²SCAN", "program": "dft", "energy_above_hull_meV_per_atom": 0, "magnetic_order": "none"}, "notes_on_the_results": {"notes": ["The holes are so heavy that they may hop rather than move in bands, which the calculation assumes.", "The bands have a gap of 3.94 eV, against a gap of 3.94 eV without spin–orbit coupling.", "Within 0.3 eV of their top, the valence bands have maxima at the zone-boundary point k = (0.5, 0, −0.5) (one valley), at the zone-boundary point k = (0, 0, 0.5) (one valley, 0.09 eV lower), at the zone-boundary point k = (0.5, −0.5, 0) (one valley, 0.26 eV lower) and at Γ (one valley, 0.27 eV lower). Here k is in the reciprocal axes of the conventional cell. Valleys with a barrier of under 15 meV between them count as one. Where two bands cross, the interpolation can make the crossing look like a valley.", "The sums count the calculated bands' states within 1.2 eV of the band edges, with BoltzTraP2's limit on the Fermi function's argument (fd._FD_XMAX) set to 60. For the second set, our script finds the mean squared velocity at each energy in bins of 0.005 meV, on up to eight randomly shifted k-meshes.", "BoltzTraP2 interpolated the bands from 747 k-points that symmetry leaves distinct, and misses further points near the edges by about 1 meV. The crystal's lattice planes lie up to 8.7 Å apart, so each k-point near a band edge was put on a line of 16 across the zone, at right angles to those planes. As a check, the sums were repeated with lines of half as many, and with a Fourier series that is smoother from one line to the next, each time with other random shifts. That changes the given tables of Seebeck coefficients and conductivities by 2% or less, with a coefficient's size taken as at least 86 μV/K and at most 500.", "The highest power factor is sought among the dopings of 10¹⁷ to 10²¹ per cm³ that give the coefficient the carriers' own sign, and leave the Fermi level within 0.5 eV of the gap. At 900 K it is still rising at one of those limits."]}, "run_times": {"this_property": ["r²SCAN+SOC single point with band energies, 3 runs (26 atoms, 24 k-points): from 78 s (bands at 58 k-points) to 1.8 min (bands at 116 k-points) on 16 vCPUs (AMD EPYC), summing to 4.7 min.", "r²SCAN+SOC single point with band energies, 3 runs (26 atoms, 24 k-points): from 4.7 min to 5.1 min (both of those: bands at 167 k-points) on 16 vCPUs (Intel Xeon), summing to 15 min.", "BoltzTraP2, band interpolation and Boltzmann transport, 3 runs (26 atoms, 17 bands): from 15 s (375 irreducible k-points) to 22 s (747 irreducible k-points) on 4 vCPUs (AMD EPYC), summing to 57 s.", "BoltzTraP2, band interpolation and search for valleys (26 atoms, 17 bands, 251 irreducible k-points): 2 s on 4 vCPUs (AMD EPYC).", "Together these used 5.2 vCPU-hours."]}}